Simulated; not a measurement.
{"formula": "EuCd2P2", "space_group": "P-3m1", "property": "relaxed structure and ground state", "method": {"name": "r²SCAN", "program": "dft", "in_general": "The crystal is relaxed with density functional theory in a plane-wave PAW code, using r²SCAN, a meta-GGA functional, with spin. DFT starts from a learned potential's guess (PET-MAD or PET-OMat) where that lies near the starting structure, and from the starting structure too where the guess goes far. A few collinear magnetic orders are tried wherever a moment survives, and the relaxation keeps the starting symmetry unless such an order lowers it. All this is at 0 K, for perfectly ordered crystals, without zero-point energy, spin–orbit coupling, a Hubbard U or long-range dispersion forces.", "caveats": ["r²SCAN can make the volume of a compound of divalent Eu 5% too small. It also binds trivalent Eu too weakly, by about 0.6 eV for each Eu atom beyond its usual error, in our test against measurement."]}, "notes": ["r²SCAN can make the volume of a compound of divalent Eu 5% too small. It also binds trivalent Eu too weakly, by about 0.6 eV for each Eu atom beyond its usual error, in our test against measurement."], "caution": "Some of these results are doubtful; see the notes after them.", "structure": {"cell": {"a": 4.335, "c": 7.112}, "sites": [["Eu", "1a", 0, 0, 0], ["Cd", "2d", "1/3", "2/3", 0.3618], ["P", "2d", "1/3", "2/3", 0.7532]], "relaxed_in": "r²SCAN", "starting_structure": "a calculated one from the Materials Project", "before_relaxation": {"space_group": "P-3m1", "cell": {"a": 4.34, "c": 7.133}, "sites": [["Eu", "1a", 0, 0, 0], ["Cd", "2d", "1/3", "2/3", 0.3616], ["P", "2d", "1/3", "2/3", 0.753]]}}, "values": {"volume_Å3_per_atom": 23.15, "density_g_per_cm3": 6.29, "formation_energy_eV_per_atom": -0.758, "cohesive_energy_eV_per_atom": 2.98, "band_gap_eV": 0.0, "magnetic_order": "ferromagnetic", "net_spin_moment_μB_per_formula_unit": 7.0, "largest_atomic_spin_moment_μB": 6.83}, "notes_on_the_results": {"notes": ["Relaxed EuCd₂P₂: space group P-3m1, 5 atoms in the primitive cell, 23.15 Å³ per atom, 6.29 g/cm³", "Neighbours: Eu has 6 P at 3.06 Å and 6 Cd at 3.59 Å [EuP₆ octahedron]. Cd has 4 P (3 at 2.63 and 1 at 2.78 Å), 3 Cd at 3.18 Å and 3 Eu at 3.59 Å [CdP₄ tetrahedron]. P has 4 Cd (3 at 2.63 and 1 at 2.78 Å) and 3 Eu at 3.06 Å.", "Formation energy: −0.758 eV per atom, from distorted bcc Eu (space group Cmme, antiferromagnetic in r²SCAN), hcp Cd (space group P6_3/mmc) and black P (space group Cmce; measured enthalpies usually start from red P or else from white P, which lies higher).", "Magnetism: undecided, since the lowest states are too close to rank with confidence. One has opposed spins and no net moment, and the results here are for another, which is ferromagnetic, with a net moment of 7.00 μB per formula unit (μ₀M = 0.705 T). The moments within atomic spheres, whose radii are about 0.4 of each atom's shortest bond and so grow with it, are Eu 6.83 μB.", "This is the lowest state found from five collinear starts. On the structure relaxed from parallel spins, rougher runs with fewer k-points give the states these energies in meV per Eu, by the share of Eu–Eu pairs that are opposed: parallel, 0; none at 4.34 Å and all at 7.11 Å, +2.1; 2/3 at 4.34 Å and all at 7.11 Å, +11.1; 2/3 at 4.34 Å and half at 7.11 Å, +11.1. With the full k-points, and relaxed only where that promised a gain, the best other state lies 1.8 meV per Eu higher. The list leaves out further states, from +11.1 up.", "Band gap (r²SCAN): none, or under 0.05 eV, as the valence and conduction bands touch or nearly do. The density of states at the Fermi level, averaged over about 0.1 eV, is under 0.02 per eV per atom. It is a half-metal: the minority spin has a gap of 1.41 eV, with the Fermi level 1.26 eV above the gap's lower edge. But r²SCAN puts europium's filled 4f states too high, which often closes a gap, and makes what is said of the two spins unreliable. The electrons here nearly fill whole bands, so the real crystal may well be a semiconductor."], "on_the_method": {"caveats": ["The density of states at the Fermi level, averaged over about 0.1 eV, is under 0.02 per eV per atom. It is a half-metal: the minority spin has a gap of 1.41 eV, with the Fermi level 1.26 eV above the gap's lower edge. But r²SCAN puts europium's filled 4f states too high, which often closes a gap, and makes what is said of the two spins unreliable."]}}, "run_times": {"this_calculation": ["r²SCAN single point, 7 runs (spin-polarised): from 7 s (5 atoms, 108 k-points) to 32 s (5 atoms, 972 k-points) on 4 vCPUs, summing to 91 s.", "r²SCAN single point, 4 runs (spin-polarised): from 9 s (10 atoms, 160 k-points, light settings) to 13 s (20 atoms, 128 k-points, light settings) on 16 vCPUs (AMD EPYC), summing to 43 s.", "r²SCAN relaxation (5 atoms, 450 k-points, spin-polarised, 5 steps): 8 s on 16 vCPUs (AMD EPYC).", "r²SCAN single point with band energies, 2 runs (5 atoms, 1,176 k-points, spin-polarised): 13 s (bands at 238 k-points) and 24 s (bands at 824 k-points) on 16 vCPUs (AMD EPYC).", "r²SCAN single point with band energies, 2 runs (5 atoms, 1,176 k-points, spin-polarised): 22 s (bands at 12 k-points) and 25 s (bands at 24 k-points) on 4 vCPUs (AMD EPYC).", "Together these used 33 vCPU-minutes."]}}